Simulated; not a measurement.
{"formula": "Sr2MnCrO6", "space_group": "P4/mmm", "property": "Bader charges", "method": {"name": "r²SCAN+U (U = 1.7 eV on Mn and 1 eV on Cr), with Bader's analysis of the density", "program": "our DFT code", "known_error": "In our tests on over 100 crystals, our DFT code's and VASP's mean charges of an element differed by 0.01 e in the median, and by about 0.3 e at most, in perchlorates, where our DFT code's match a calculation with all the electrons."}, "notes": ["A Bader charge is not an oxidation state: in a salt it's usually smaller, and in an alloy it also counts how the atoms share the space.", "Our own script averages the atoms' charges, and gives any maximum of the density on a bond between two like atoms of a non-metal or metalloid to those atoms.", "Electrons between the atoms, as in an electride, count as an atom's unless the density has a maximum there.", "The remaining notes are on the crystal's structure and ground state.", "r²SCAN+U can choose the wrong magnetic order, or give one to a crystal that really has none."], "caution": "The crystal's structure or ground state is in some doubt; see the notes after the results.", "values": {"mean_charges_e": {"Sr": 1.62, "Mn": 2.02, "Cr": 2.05, "O": -1.22}, "mean_basin_volumes_Å3": {"Sr": 14.7, "Mn": 6.5, "Cr": 6.7, "O": 11.3}}, "structure": {"cell": {"a": 5.4, "c": 3.788}, "sites": [["Sr", "2e", 0, 0.5, 0.5], ["Mn", "1a", 0, 0, 0], ["Cr", "1c", 0.5, 0.5, 0], ["O", "1b", 0, 0, 0.5], ["O", "1d", 0.5, 0.5, 0.5], ["O", "4j", 0.248, 0.248, 0]], "relaxed_in": "r²SCAN+U (U = 1.7 eV on Mn and 1 eV on Cr)", "starting_structure": "a calculated one from the Materials Project"}, "ground_state": {"method": "r²SCAN+U", "program": "our DFT code", "energy_above_hull_meV_per_atom": 39, "magnetic_order": "ferrimagnetic"}, "notes_on_the_results": {"notes": ["The remaining notes are on the crystal's structure and ground state.", "The Cr ions lie on a symmetry axis and, by a rough count from the net moment, may have their d level partly filled, and no run started from a Jahn–Teller distortion that alternates from ion to ion. So r²SCAN+U could have missed a gap that needs such a distortion, or an order of the orbitals or charges.", "The crystal comes out as a metal with its U, which suits insulators: a U favours moments, and an order of charges or orbitals that would open a gap can be missed."]}, "run_times": {"this_property": ["Our DFT code, r²SCAN+U single point with Bader charges (10 atoms, 784 k-points, spin-polarised): 67 s on 4 vCPUs (AMD EPYC)."]}}